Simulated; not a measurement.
{"formula": "TaN", "space_group": "Fm-3m", "property": "relaxed structure and ground state", "method": {"name": "LAK", "program": "VASP 6.6.1", "in_general": "The crystal is relaxed with density functional theory in VASP, a plane-wave PAW code, using LAK, a meta-GGA functional, with spin. DFT starts from a learned potential's guess (PET-MAD or PET-OMat) where that lies near the starting structure, and from the starting structure too where the guess goes far. A few collinear magnetic orders are tried wherever a moment survives, and the relaxation keeps the starting symmetry unless such an order lowers it. All this is at 0 K, for perfectly ordered crystals, without zero-point energy, spin–orbit coupling, a Hubbard U or long-range dispersion forces. VASP gives the energies, forces and stresses, and our own optimiser moves the atoms and the cell, with the stress corrected for the finite cutoff."}, "values": {"volume_Å3_per_atom": 10.84, "density_g_per_cm3": 14.94, "formation_energy_eV_per_atom": -0.808, "band_gap_eV": 0.0, "magnetic_order": "none"}, "structure": {"cell": {"a": 4.426}, "sites": [["Ta", "4a", 0, 0, 0], ["N", "4b", 0.5, 0.5, 0.5]], "relaxed_in": "LAK", "starting_structure": "a calculated one from the Materials Project", "before_relaxation": {"space_group": "Fm-3m", "cell": {"a": 4.423}, "sites": [["Ta", "4a", 0, 0, 0], ["N", "4b", 0.5, 0.5, 0.5]]}}, "notes_on_the_results": {"notes": ["Relaxed TaN: space group Fm-3m, 2 atoms in the primitive cell, 10.84 Å³ per atom, 14.94 g/cm³", "Neighbours: Ta has 6 N at 2.21 Å and 12 Ta at 3.13 Å [TaN₆ octahedron]. N has 6 Ta at 2.21 Å.", "Formation energy: −0.808 eV per atom, from bcc Ta (space group Im-3m) and N₂ molecules.", "Magnetism: no moments. No lower state came from starting with parallel spins.", "Band gap (LAK): none, so it is a metal. The density of states at the Fermi level, averaged over about 0.1 eV, is 0.37 per eV per atom."]}, "run_times": {"this_calculation": ["VASP, LAK single point, 3 runs (2 atoms, light settings): from 16 s (12×12×12 k-mesh) to 34 s (12×12×12 k-mesh, spin-polarised) on 4 vCPUs (Intel Xeon), summing to 74 s.", "The learned potential PET-OMat, finite-difference Hessian to precondition DFT's relaxation, 2 runs (2 atoms): 6 to 7 s each on 4 vCPUs (AMD EPYC).", "VASP, LAK relaxation, 2 runs (2 atoms, 3 steps): 52 s (13×13×13 k-mesh) and 82 s (17×17×17 k-mesh) on 4 vCPUs (Intel Xeon).", "VASP, LAK single point with band energies (2 atoms, 2,000 k-points, bands at 177 k-points): 46 s on 4 vCPUs (Intel Xeon).", "Together these used 18 vCPU-minutes."]}}